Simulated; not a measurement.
{"formula": "CsLaZn2Cl8", "space_group": "R-3", "property": "orbital make-up of the electronic states", "method": {"name": "r²SCAN+rVV10, with Löwdin's projections of the states", "program": "our DFT code", "known_error": "In our tests on 61 crystals, our DFT code and VASP agreed within 0.05 eV on a centre and 1 point on a share nine times in ten, but another choice of orbitals often changes a share by 10 to 60% of itself, and typically moves a centre by 0.1 eV, or by 0.3 for an early metal's d and 0.7 for a metal's p."}, "notes": ["Our DFT code projects the states on free atoms' orbitals, made orthogonal by Löwdin's method, and our own script averages over energy, so counts and shares are approximate.", "A shell's centre is the mean energy of the middle 80% of its filled states, over all its element's atoms, and its marks are the means around their 10% and 90% points. Its count includes its share of the bonds, so a formally empty shell has one too.", "In our tests against measurement (in arXiv:1505.05245 and arXiv:2007.11150), r²SCAN put the d states of Zn and Cd 1.6 to 3.2 eV too high.", "Energies are from the valence-band top, and states are counted down to −12 eV, or −17 for Cs 5p, La 5d, Zn 3d and Cl 3p. A shell may have gaps between its marks, so its centre is a mean and needn't be a level. Weight in a distant band can pull a mark far out, and the centre too.", "The shares of the highest filled and the lowest empty state are means over any states that are degenerate with them. Those within 0.3 eV can differ, since a flatter band nearby can outweigh that state.", "The rest of the states lies in shells that aren't named, such as most elements' outer s, or in no orbital, as between the atoms. Most metals' empty p shells aren't projected on, so their neighbours' counts and shares take in part of that weight.", "The empty d shell of Cs isn't projected on, so the other atoms' shares take in part of that weight.", "The d shell of La is wide enough to take in part of the neighbours' states, so its weight in the filled states can be too high.", "The f shell of La is empty in the free atom, so its count is mixed in from other states, and its weight in the filled states depends much on the projection.", "r²SCAN puts the empty f levels of La too low, so their share of the lowest empty states can be too high.", "These states are calculated without spin–orbit coupling, which would split Cs 5p.", "The remaining notes are on the crystal's structure and ground state.", "The gap of a halide in r²SCAN+rVV10 is typically 25 to 35% too narrow, by our tests."], "values": {"filled_shells": {"Cs 5p": {"electrons_per_atom": 6.0, "centre_eV": -5.99, "lower_mark_eV": -6.1, "upper_mark_eV": -5.7}, "La 5d": {"electrons_per_atom": 1.5, "centre_eV": null, "lower_mark_eV": null, "upper_mark_eV": -1.4}, "La 4f": {"electrons_per_atom": 0.2, "centre_eV": -1.56, "lower_mark_eV": -2.9, "upper_mark_eV": -0.8}, "Zn 3d": {"electrons_per_atom": 10.0, "centre_eV": -5.21, "lower_mark_eV": -5.4, "upper_mark_eV": -3.9}, "Cl 3p": {"electrons_per_atom": 5.6, "centre_eV": -1.7, "lower_mark_eV": -3.8, "upper_mark_eV": -0.5}}, "shares_within_0.3_eV_of_the_valence_band_top_percent": {"Cl 3p": 96, "Zn 3d": 2, "the rest": 1}, "shares_within_0.3_eV_of_the_conduction_band_bottom_percent": {"La 4f": 97, "Cl 3p": 1, "the rest": 1}, "shares_of_the_highest_filled_state_percent": {"Cl 3p": 97, "Zn 3d": 2, "the rest": 1}, "shares_of_the_lowest_empty_state_percent": {"La 4f": 97, "Cl 3p": 1, "the rest": 2}}, "structure": {"cell": {"a": 6.469, "c": 27.936}, "sites": [["Cs", "3a", 0, 0, 0], ["La", "3b", 0, 0, 0.5], ["Zn", "6c", 0, 0, 0.2563], ["Cl", "6c", 0, 0, 0.3344], ["Cl", "18f", -0.0051, 0.3513, 0.4422]], "relaxed_in": "r²SCAN+rVV10", "starting_structure": "a calculated one from the Alexandria database"}, "ground_state": {"method": "r²SCAN+rVV10", "program": "our DFT code", "energy_above_hull_meV_per_atom": 56, "magnetic_order": "none"}, "notes_on_the_results": {"notes": ["Part of La 5d lies far down, among the s bands, which pull its lower mark down to −14.4 eV, and can pull its centre too, which comes out at −4.19 eV, so neither is given as a value.", "The highest energy at which Cs 5p holds most of the states is −5.88 eV, and the next band begins 0.45 eV above that."]}, "run_times": {"this_property": ["Our DFT code, r²SCAN+rVV10 single point with density of states (12 atoms, 5×5×5 k-mesh, 10×10×10 k-mesh for the density of states): 32 s on 16 vCPUs (Intel Xeon)."]}}